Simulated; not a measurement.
{"formula": "Mg8RuZn2", "space_group": "C2/m", "property": "Bader charges", "method": {"name": "r²SCAN, with Bader's analysis of the density", "program": "our DFT code", "known_error": "In our tests on over 100 crystals, our DFT code's and VASP's mean charges of an element differed by 0.01 e in the median, and by about 0.3 e at most, in perchlorates, where our DFT code's match a calculation with all the electrons."}, "notes": ["A Bader charge is not an oxidation state: in a salt it's usually smaller, and in an alloy it also counts how the atoms share the space.", "Our own script averages the atoms' charges, and gives any maximum of the density on a bond between two like atoms of a non-metal or metalloid to those atoms.", "Electrons between the atoms, as in an electride, count as an atom's unless the density has a maximum there."], "structure": {"cell": {"a": 14.938, "b": 4.535, "c": 6.786, "beta": 113.89}, "sites": [["Mg", "4i", 0.1085, 0, 0.4295], ["Mg", "4i", 0.1624, 0, 0.9181], ["Mg", "4i", 0.3285, 0, 0.7724], ["Mg", "4i", 0.477, 0, 0.2196], ["Ru", "2a", 0, 0, 0], ["Zn", "4i", 0.3078, 0, 0.3301]], "relaxed_in": "r²SCAN", "starting_structure": "a calculated one from the Alexandria database"}, "values": {"mean_charges_e": {"Mg": 1.4, "Ru": -5.58, "Zn": -2.79}, "mean_basin_volumes_Å3": {"Mg": 8.0, "Ru": 62.1, "Zn": 42.2}}, "ground_state": {"method": "r²SCAN", "program": "our DFT code", "energy_above_hull_meV_per_atom": 74, "magnetic_order": "none"}, "run_times": {"this_property": ["Our DFT code, r²SCAN single point with Bader charges (11 atoms, 432 k-points): 16 s on 16 vCPUs (AMD EPYC)."]}}